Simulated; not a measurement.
{"formula": "YRhPtSi2", "space_group": "P4/nmm", "property": "surface energy and work function", "of": {"face": "(0 0 1)", "terminations": ["Y, with Si at 1.24 Å beneath it as cut", "Pt, with 2 Si at 1.29 Å beneath it as cut"]}, "method": {"name": "r²SCAN on a slab", "program": "dft", "known_error": "In our r²SCAN tests, work functions were 0.2 eV too low on average and up to 0.7 (37 faces of 16 crystals), and five elements' mean surface energies within 21% of measurement; compounds' are untested."}, "notes": ["The surface stress is rough: in our test on one face of a metal, it went from 0.8 to 1.9 N/m with the mesh and the thickness.", "The cut breaks 23.7 Y–Pt (3.13 Å), 23.7 Y–Si (3.21 Å) and 5.9 Pt–Si (2.42 Å) bonds per nm², for the two new faces together.", "The slab's two sides differ, so its energy and stress are their means, and any pair of numbers is in the order of the terminations.", "The slab is bare and stoichiometric. A learned potential (PET-OMat) chose its cut and starting positions, from which r²SCAN relaxed it, with its middle held. A reconstruction may have been missed, and no other thickness was tried.", "The values leave out spin–orbit coupling."], "structure": {"origin_choice": 2, "cell": {"a": 4.107, "c": 9.921}, "sites": [["Y", "2c", 0.25, 0.25, 0.2517], ["Rh", "2a", 0.75, 0.25, 0], ["Pt", "2c", 0.25, 0.25, 0.6297], ["Si", "2b", 0.75, 0.25, 0.5], ["Si", "2c", 0.25, 0.25, 0.8736]], "relaxed_in": "r²SCAN", "starting_structure": "a guess, made by putting other elements into another crystal's structure, and relaxing or resizing it with learned potentials", "slab": {"atoms": 20, "thickness_A": 19.8, "surface_cell": {"a": 4.11, "b": 4.11, "gamma": 90.0}}}, "values": {"mean_surface_energy_J_per_m2": 1.94, "work_function_eV": [2.77, 4.93], "mean_tensile_surface_stress_averaged_over_directions_N_per_m": 1.6, "outer_atoms_move_out_from_slab_middle_A": [{"Y": -0.34}, {"Pt": -0.09}]}, "ground_state": {"method": "r²SCAN", "program": "dft", "energy_above_hull_meV_per_atom": 0, "magnetic_order": "none"}, "notes_on_the_results": {"notes": ["Another cut of this face gives 1.74 J/m², as the mean of its two sides."]}, "run_times": {"this_property": ["The learned potential PET-OMat, first guess at the structure, which DFT may not use (10 atoms): 7 s on 4 vCPUs (AMD EPYC).", "The learned potential PET-OMat, screening and relaxations of candidate slabs, 3 runs (at most 112 atoms): from 28 s (1 face) to 3.9 min (13 faces) on 16 vCPUs (AMD EPYC), summing to 5.1 min.", "r²SCAN relaxation in a fixed cell, 4 runs (cell with vacuum): from 13 s (20 atoms, 81 k-points, 4 steps) to 89 s (50 atoms, 28 k-points, 6 steps) on 16 vCPUs, summing to 2.6 min.", "r²SCAN single point, 7 runs: from 7 s (10 atoms, 1,372 k-points) to 56 s (50 atoms, 50 k-points, cell with vacuum) on 16 vCPUs, summing to 3.1 min.", "Together these used 2.9 vCPU-hours.", "These runs were for 4 cuts of its faces together."]}}